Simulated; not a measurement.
{"formula": "SrCa3Ge2", "space_group": "Pmc2_1", "property": "point defect", "of": {"defect": "Ca on Sr's site"}, "method": {"name": "DD-RSH-CAM supercell at one k-point, with the atoms held where r²SCAN left them after a search in PBEsol, and corrected for its size", "program": "VASP 6.6.1, with our DFT code for the band gap and the permittivities, and pydefect 0.10.1 for the correction"}, "notes": ["Charges from +2 to −2 were calculated, in a supercell of 48 atoms whose images lie 12.0 Å apart. There, at one mean-value k-point, away from Γ, VASP relaxed 15 defect structures with PBEsol, and then, with r²SCAN, the best at each charge that the defect held. A relaxation stops, often at its first step in the second functional, once it is predicted to gain under 4 meV more in the first or 8 meV in the second, and that gain is counted. One that runs out of steps may have up to 50 meV left. The size correction (after Kumagai and Oba) uses a static permittivity of 23 to 26 by axis.", "An electron that might trap itself beside it wasn't sought. Only the nearest neighbours are listed, so longer bonds may be left out."], "values": {"host_band_gap_eV": 0.76, "stable_charges": [0], "transition_levels": []}, "structure": {"cell": {"a": 4.894, "b": 9.051, "c": 7.909}, "sites": [["Sr", "2a", 0, 0.071, 0], ["Ca", "2a", 0, 0.33, 0.3693], ["Ca", "2b", 0.5, 0.1798, 0.6684], ["Ca", "2b", 0.5, 0.4262, 0.0429], ["Ge", "2a", 0, 0.3563, 0.7557], ["Ge", "2b", 0.5, 0.1489, 0.2795]], "relaxed_in": "r²SCAN", "starting_structure": "a calculated one from the Alexandria database"}, "ground_state": {"method": "r²SCAN", "program": "our DFT code", "energy_above_hull_meV_per_atom": 6, "magnetic_order": "none"}, "notes_on_the_results": {"notes": ["VASP then ran DD-RSH-CAM on one of the defect's structures and on the perfect cell, with the atoms held. Those are the states that were stable in r²SCAN or might become so, and the hybrid hasn't tested any other charge. The valence-band top is the perfect cell's highest level, moved by r²SCAN's step from its k-point to the true top, and the gap of 0.8 eV is DD-RSH-CAM's by our DFT code. DD-RSH-CAM's share of exact exchange falls from 100% at short range to 8% at long range, which is the inverse of the crystal's electronic permittivity, and is half way between at 0.4 Å.", "The defect is neutral at every Fermi level, with no level found in the gap. No positive state was found to be stable in the gap. No negative state was found to be stable in the gap.", "Counting from the valence-band top, the study from r²SCAN's energies, in HSE06's gap of 0.8 eV, has no level in the gap.", "At a charge of 0, it has 5 Ge at 3.11 to 3.64 Å and 6 Ca at 3.59 to 3.79 Å, where Sr had 5 Ge at 3.23 to 3.60 Å and 6 Ca at 3.59 to 3.77 Å.", "The remaining notes are on the crystal's structure and ground state.", "At its size, the gap in r²SCAN is typically 20 to 40% too narrow, by our tests, and can be under half the real one."], "on_the_method": {"known_error": "This sort of defect wasn't checked systematically, but donors' levels deeper than 0.1 eV were 0.4 eV from measured ones on average, and anion vacancies' 0.2 eV."}}, "run_times": {"this_property": ["Our DFT code, r²SCAN DFPT permittivity and Born charges with their ground state (12 atoms, 108 k-points, further k-points of its own for the field's response): 61 s on 16 vCPUs (AMD EPYC).", "Our DFT code, RPA@r²SCAN dielectric matrix at one q-point with its ground state (12 atoms, 2 k-points, 1,461 empty bands, 150 eV screening cutoff): 60 s on 16 vCPUs (Intel Xeon).", "Our DFT code, DD-RSH-CAM single point (12 atoms, 54 k-points): 2.1 min on 16 vCPUs (AMD EPYC).", "Our DFT code, DD-RSH-CAM's screened stand-in single point with band energies (12 atoms, 54 k-points, bands at 2 k-points): 2.1 min on 16 vCPUs (AMD EPYC).", "Our DFT code, r²SCAN single point (12 atoms, 45 k-points): 31 s on 4 vCPUs (Intel Xeon).", "Our DFT code, HSE06 single point with band energies (12 atoms, 54 k-points, bands at 2 k-points): 3.1 min on 16 vCPUs (AMD EPYC).", "Our DFT code, r²SCAN single point with band energies (12 atoms, 72 k-points, bands at 4 k-points): 28 s on 4 vCPUs (Intel Xeon).", "Our DFT code, r²SCAN DFPT Γ-point phonons, permittivity and Born charges with their ground state (12 atoms, 108 k-points, further k-points of its own for the field's response): 2.1 min on 16 vCPUs (AMD EPYC).", "pydefect, finite-size charge corrections, 12 runs: 2 s each on 4 vCPUs, summing to 24 s.", "Its runs, timed or not, include those on the perfect crystal, and the semilocal search for the defect's structures."]}}